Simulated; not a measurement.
{"formula": "Sr2Pt2In3Sn", "space_group": "Cm", "property": "plasma frequency and Fermi velocity", "method": {"name": "r²SCAN", "program": "The DFT code and BoltzTraP2 26.3.1", "known_error": "In our tests on 28 metals, its plasma frequencies missed the measured ones by 13% in the median and were mostly too high, most of all in the magnets Fe and FeSn, at 1.7 and 2.6 times the measured."}, "notes": ["BoltzTraP2 interpolated the bands from 2240 irreducible k-points. The sums over the Fermi surface are at 300 K, without spin–orbit coupling. The plasma frequency is Drude's, unscreened. All electrons are taken to have one mean free path λ, which isn't calculated. Correlations that make electrons heavier are left out."], "values": {"plasma_frequency_eV": 4.07, "rms_fermi_velocity_1e5_m_per_s": 6.46, "resistivity_times_mean_free_path_1e-16_ohm_m2": 20.4, "lowest_plasma_frequency_eV": 3.62, "highest_plasma_frequency_eV": 4.64, "resistivity_times_mean_free_path_along_best_axis_1e-16_ohm_m2": 15.9, "resistivity_times_mean_free_path_along_worst_axis_1e-16_ohm_m2": 24.3}, "structure": {"cell": {"a": 11.297, "b": 4.491, "c": 7.772, "beta": 90.4}, "sites": [["Sr", "2a", 0, 0, 0], ["Sr", "2a", 0.1237, 0, 0.4996], ["Pt", "2a", 0.2785, 0, 0.9935], ["Pt", "2a", 0.8442, 0, 0.5024], ["In", "2a", 0.4079, 0, 0.3008], ["In", "2a", 0.4127, 0, 0.6946], ["In", "2a", 0.714, 0, 0.1963], ["Sn", "2a", 0.7144, 0, 0.8024]], "relaxed_in": "r²SCAN", "starting_structure": "a calculated one from the Open Quantum Materials Database"}, "ground_state": {"method": "r²SCAN", "program": "dft", "energy_above_hull_meV_per_atom": 1, "magnetic_order": "none"}, "notes_on_the_results": {"notes": ["The plasma frequency is 4.64 eV along b, 3.87 at 12° from the normal to the ab plane and 3.62 at 12° from a, with a root mean square of 4.07. On their own k-mesh, these sums have 0.37 states per eV and atom at the Fermi level.", "The resistivity times λ is 15.9 × 10⁻¹⁶ Ω m² along b, 23.2 at 18° from the normal to the bc plane and 24.3 at 18° from c, with a harmonic mean of 20.4."]}, "run_times": {"this_property": ["r²SCAN single point with band energies, 8 runs (8 atoms, 240 k-points): from 17 s (bands at 112 k-points) to 57 s (bands at 1,120 k-points) on 16 vCPUs (AMD EPYC), summing to 4.5 min.", "BoltzTraP2, band interpolation and Boltzmann transport, 4 runs (8 atoms): from 6 s (5 bands, 112 irreducible k-points) to 23 s (6 bands, 2,240 irreducible k-points) on 4 vCPUs (Intel Xeon), summing to 45 s.", "Together these used 76 vCPU-minutes."]}}